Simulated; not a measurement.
{"formula": "La12Ni6Ge", "space_group": "Im-3", "property": "electric field gradients and quadrupole couplings", "method": {"name": "r²SCAN", "program": "our DFT code", "known_error": "In our tests on 74 crystals, 83 quadrupole couplings of various elements lay typically 10% from the measured ones, and within 25% four times in five, though small ones can be far off."}, "notes": ["The gradients are for atoms at rest. Vzz is the tensor's principal value of largest size. A coupling is the size of eQVzz/h, for the isotope's tabulated quadrupole moment Q (Stone, IAEA, INDC(NDS)-0833, 2021).", "The gradient at Ni is less sure than the known error says. In our repeats of gradients over 0.3 × 10²¹ V/m² that passed our other checks, our DFT code's and VASP's sizes differed by over a quarter at 17 of 48 sites of Ni and 12 of 44 of Ir, against 4% of all others."], "caution": "Some of these results are doubtful; see the notes after them.", "structure": {"cell": {"a": 10.149}, "sites": [["La", "24g", 0, 0.1793, 0.3093], ["Ni", "12e", 0.1265, 0, 0.5], ["Ge", "2a", 0, 0, 0]], "relaxed_in": "r²SCAN", "starting_structure": "a calculated one from the Alexandria database"}, "values": {"sites": {"La": {"Vzz_1e21_V_per_m2": -5.67, "asymmetry": 0.61, "Vzz_axis": "at 73° to its shortest bond (to Ni)", "isotope": "139La", "quadrupole_coupling_size_MHz": 28.2, "highest_NQR_line_MHz": 5.81}, "Ni": {"Vzz_1e21_V_per_m2": 6.93, "asymmetry": 0.45, "isotope": "61Ni", "quadrupole_coupling_size_MHz": 27.2, "highest_NQR_line_MHz": 14.0}, "Ge": {"Vzz_1e21_V_per_m2": 0.0}}}, "ground_state": {"method": "r²SCAN", "program": "our DFT code", "energy_above_hull_meV_per_atom": 26, "magnetic_order": "none"}, "notes_on_the_results": {"notes": ["At Ni, a coarser mesh of k-points may change the gradient by up to a quarter, or by 0.04 × 10²¹ V/m² where it is small."]}, "run_times": {"this_property": ["Our DFT code, r²SCAN single point with electric field gradients, 2 runs (19 atoms): 13 s (6×6×6 k-mesh) and 21 s (8×8×8 k-mesh) on 16 vCPUs (AMD EPYC)."]}}